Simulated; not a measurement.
{"material": "amorphous Ni₈₀P₂₀", "nominal_atomic_percent": {"Ni": 80, "P": 20}, "how_its_cells_were_made": "The learned potential PET-MAD-S 1.6 cooled 6 melts of about 100 atoms (starting temperature 1500 to 1800 K) at 17 to 20 K/ps, with its pressure corrected to DFT's, to 45% of their starting temperature, and then to 300 K in a few ps. VASP, in r²SCAN at one k-point, with collinear spin from a ferromagnetic start, then relaxed each glass's atoms and volume at 0 K. So fast a quench leaves more disorder than a real glass has, and the composition may really crystallise or unmix.", "cell": "Number 4 of 6. One cell's values scatter about the glass's.", "atoms_in_the_cell": {"Ni": 80, "P": 20}, "structure": {"method": "A learned potential's quench, relaxed in r²SCAN by VASP.", "cubic_cell_side_angstrom": 10.256, "positions_angstrom": {"Ni": [[1.66, 7.51, 3.47], [3.81, 8.42, 6.32], [5.47, 2.45, 2.0], [0.94, 6.73, 0.83], [6.31, 7.01, 0.51], [1.64, 4.27, 0.52], [3.66, 0.15, 9.93], [5.64, 6.83, 6.52], [5.97, 0.0, 3.02], [9.64, 0.81, 1.88], [7.96, 7.25, 6.46], [7.82, 1.8, 3.09], [5.84, 4.6, 0.48], [4.79, 0.65, 7.8], [6.21, 4.05, 8.22], [6.28, 8.55, 4.89], [9.81, 8.68, 1.69], [2.73, 8.0, 9.58], [1.77, 5.84, 8.77], [2.18, 9.92, 8.15], [1.07, 3.08, 2.79], [7.1, 0.61, 5.05], [0.71, 9.73, 3.59], [3.38, 2.66, 5.97], [7.29, 4.73, 6.0], [7.47, 9.47, 1.44], [4.19, 4.9, 6.91], [8.52, 9.48, 3.6], [7.19, 1.65, 8.54], [3.68, 9.29, 4.0], [8.94, 0.11, 9.91], [2.9, 2.25, 0.78], [7.42, 1.56, 0.72], [2.22, 6.59, 5.93], [5.25, 6.13, 8.83], [4.74, 8.55, 8.54], [1.11, 7.91, 7.51], [7.15, 6.3, 4.03], [2.22, 1.33, 4.13], [0.49, 8.77, 9.75], [6.72, 9.49, 7.15], [9.56, 6.71, 3.08], [2.07, 9.05, 1.48], [7.8, 5.81, 8.66], [3.63, 4.23, 9.28], [6.56, 9.77, 9.53], [4.58, 8.66, 0.85], [9.91, 1.64, 4.46], [4.12, 6.94, 4.38], [5.72, 7.81, 2.75], [3.51, 3.11, 3.12], [0.87, 2.07, 6.97], [3.72, 0.58, 2.23], [8.5, 3.5, 7.7], [5.05, 5.29, 2.75], [1.74, 4.37, 6.75], [6.09, 2.34, 6.39], [9.7, 3.78, 5.73], [5.16, 2.23, 9.81], [2.71, 1.97, 8.56], [9.41, 3.17, 1.28], [2.47, 5.45, 2.49], [1.24, 0.69, 10.24], [10.09, 7.8, 5.23], [8.74, 1.13, 6.81], [9.06, 8.93, 7.87], [2.94, 0.36, 6.09], [10.0, 5.82, 7.09], [9.83, 2.3, 9.26], [4.75, 1.49, 4.36], [8.71, 4.24, 3.46], [8.37, 5.52, 1.16], [7.77, 3.59, 9.87], [0.83, 5.22, 4.32], [6.23, 3.47, 4.07], [9.85, 4.77, 9.5], [8.42, 7.85, 10.05], [3.85, 6.24, 0.57], [0.4, 10.03, 6.13], [3.22, 4.74, 4.71]], "P": [[9.05, 5.85, 5.11], [3.45, 6.83, 7.81], [6.8, 7.74, 8.52], [5.09, 10.17, 5.75], [1.28, 3.61, 8.7], [5.37, 5.25, 5.0], [7.79, 7.46, 2.11], [7.98, 2.62, 5.2], [5.5, 0.47, 0.92], [8.49, 9.29, 5.74], [4.51, 2.86, 7.79], [0.22, 5.0, 2.04], [7.28, 3.64, 1.89], [3.84, 4.13, 1.24], [3.5, 7.49, 2.32], [1.43, 3.15, 4.97], [1.9, 8.73, 5.28], [10.05, 6.88, 9.01], [1.53, 0.96, 2.1], [0.15, 0.38, 8.28]]}}, "density": {"method": "The volume that VASP's r²SCAN gave after the learned potential's quench.", "known_error": "Against 31 measured amorphous metals it was 3% high on average, and its root-mean-square error in a change was 9%.", "g_per_cm3": 8.18}}